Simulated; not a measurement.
{"property": "capture of carriers at a defect's level", "host": "α-quartz SiO₂", "formula": "SiO2", "space_group": "P3_221", "defect": "C on a site of O next to Sn on a site of Si", "symbol": "C_O–Sn_Si", "level": "(+1/0)", "method": "Every value is calculated by DFT, and not measured, in our plane-wave PAW DFT code. Each is under its method's name: the screened hybrid HSE06; DD-r²SCAN, which is r²SCAN with a share of 1/ε∞ = 0.417 of unscreened exact exchange; the middle-range hybrid HISS; or plain r²SCAN, whose gap is too narrow. The cell has 144 sites, on r²SCAN's lattice, with one mean-value k-point and smooth cutoffs centred on 510 eV (HSE06 and HISS) and 540 eV (DD-r²SCAN and r²SCAN). Each charge's start came from a search of many sites, shapes and spins in r²SCAN and HSE06, on an earlier build. HSE06 relaxed those starts. To find two states that a downhill path joins, one charge's structure is then given the other charge and relaxed. Each method relaxed both states at those spins, and followed each along the line through the minima, with closed shells kept unpolarised. Lower electronic states were searched for at both minima's structures, and not at the other points. The points take a looser SCF tolerance than the default, which moved a test's energy by under 0.2 meV. Where the carrier leaves its orbital on the defect, the difference of the two curves is extended as a straight line. Levels have Kumagai and Oba's correction (Phys. Rev. B 89, 195205), and count from that method's own band edges. The ions beyond the cell are added, as a second vibration that a point charge displaces, to the relaxation energies, Huang–Rhys factors, light, barriers and cross-sections. Cross-sections follow Alkauskas, Yan and Van de Walle (Phys. Rev. B 90, 075202), on each method's anharmonic curves. All take HSE06's electron–phonon coupling with the bands within 26 meV of the edge, uncorrected for the cell's charge, and a point charge's Sommerfeld factor at HSE06's harmonic mean mass. That analysis is by our own code. There is no spin–orbit coupling, dispersion term, vibrational entropy or narrowing of the gap by vibrations.", "lab_check": {"result": "This kind missed most of the marks that were set before it was compared with measurements. Only its levels passed. The figures are HSE06's, mostly for Si, Ge and GaN, and no gate oxide or silicon nitride was checked.", "levels": "Passed in HSE06 and DD-r²SCAN, and missed in the other two. 55 of 57 were found, and missed by 0.13 eV on average (10% of the gap), and by up to 0.67. DD-r²SCAN's missed by 0.13, HISS's by 0.18 and r²SCAN's by 0.28. Differences within a host missed by 0.14 eV, which is 90% of their mean size, though those over 0.2 eV had the right sign in 93% of pairs. The only three in oxides (Ga₂O₃ and ZnO) were all about 0.4 eV too shallow (34 to 71% of their depth). HSE06's gaps of GaN and AlN are 8% too narrow, and the other hybrids' 5 to 16% too wide. Oxides' gaps may be further off.", "relaxation_energies": "Missed. 20 were too large by 0.17 eV on average (53% of the measured mean), as an offset and not a factor, and the other hybrids' were larger still. In GaN about 0.07 eV of that comes from how the measured ones are defined. Changes within a host were good to 28%, and those over 0.1 eV had the right sign in 96% of pairs. Ten phonon energies were 37% too low, largely as they leave out the ions beyond the cell.", "light": "Missed. All 16 energies were too low, by 0.45 eV on average (17%; DD-r²SCAN's missed by 12% and HISS's by 11%) and by up to 1.3 in ZnO, though changes over 0.2 eV within a host all had the right sign. Ten widths in GaN were within 11% on average, but their order was unreliable.", "cross_sections": "Missed badly. 30 of 44 got a value. The 16 that release under three times their relaxation energy were off by a median factor of 10, and by up to 10⁵. The other 14 were off by a median factor of about 6,000, and by up to 10¹⁰ or more, nearly all too low, as were all 7 at attractive centres.", "barriers": "Missed. The cross-sections' own had a value for only 11, which missed by 0.02 eV on average, or as much as their size. Of the 16 classical barriers on the curves, 8 were under 0.1 eV, and the rest were 0.12 to 2.3 eV. So a high barrier or a small cross-section here doesn't show that the real capture is slow."}, "known_error": "A random sample, of 69 levels of 25 defects, was repeated in HSE06 in a cell about twice as large, at one k-point. In gaps over 2 eV the levels moved by 0.3% of the gap on average, the relaxation energies by 1.5% of their mean and the barriers by 5% of theirs. In narrower gaps those were 1.3%, 7% and 27%, the last mostly in a few cases. Cross-sections typically moved under twofold, but at worst by over 10⁵ (in Ge). By the later, fuller set of those repeats, about one in nine distances between the minima, and one in seven Huang–Rhys factors, moved by 10% or more. Searching 26 crossings in all coordinates changed their barriers by about 20% of their mean, and lowered 5 by over 0.1 eV. In a small cell, VASP's HSE06 repeated 172 sums of the two relaxation energies to 0.3% of their mean in the wider gaps, and to 0.5% in the narrower. In one more it ended in another electronic state, and was 55% higher. A barrier that rests on an extended curve is rough. Searching 61 defects again, with three times the random moves, found a lower state at 7 of their 183 stable charges (4%).", "definitions": "Q is the mass-weighted distance along the straight line from the higher charge's minimum (x = 0) to the lower's (x = 1). A charge's relaxation energy is its energy at the other's structure above its own minimum. Its phonon energy is from the cell's curvature along Q about that minimum, and its Huang–Rhys factor counts the phonons in its relaxation. A barrier on the curves is the least classical energy at which the two states meet, with the carrier at its band's edge. Tunnelling or a crossing off the line can make a real activation energy far lower, and a repulsive centre's field adds to it. Marcus's is (released − λ)²/4λ, for the mean relaxation energy λ, where the two are within twofold. A capture is inverted if it releases more than the final charge's relaxation energy. Light's energies are vertical ones, between the level and that band's edge. They're given where they lie in the gap and both charges keep the carrier on the defect, and don't show that it glows. A width is at half height, for a Gaussian. It takes one vibration along the line for all those in the cell, and so is narrower than they would give wherever soft and stiff ones both take part. A cross-section is for direct capture by many phonons alone, into one final structure, and is the coefficient over √(3kT/m), with the density-of-states mass. It leaves out capture through excited or hydrogen-like states, other vibrations, Auger capture and light, so a real one can be far larger. The carrier is taken to be in its band, though many oxides trap holes by themselves. A host's atom between the sites, with an empty site beside it, has sometimes just swung aside by about 1 Å, with its bonds whole. A small v is a vacancy.", "notes_with_values_in_HSE06_unless_they_name_another_method": ["Some of these results are doubtful; see the notes after them."], "band_gap_eV": {"HSE06": 7.82, "DD-r²SCAN": 10.58, "HISS": 8.97, "r²SCAN": 6.61}, "level_above_valence_band_eV": {"HSE06": 4.92, "DD-r²SCAN": 6.71, "HISS": 5.68, "r²SCAN": 4.04}, "distance_between_the_minima_u½Å": {"HSE06": 6.6, "DD-r²SCAN": 6.06, "HISS": 6.3, "r²SCAN": 7.26}, "longest_move_of_an_atom_Å": {"HSE06": 0.5, "DD-r²SCAN": 0.47, "HISS": 0.48, "r²SCAN": 0.55}, "part_of_each_relaxation_energy_from_ions_beyond_the_cell_eV": 0.33, "states": [{"charge": 1, "net_spin_μB": 1, "structure_in_HSE06": "One O lies between the sites, with 1 C at 1.42 Å, 1 Si at 1.70 Å and 1 Sn at 2.31 Å. One C lies 0.84 Å from a 2-fold site of O, with 2 O at 1.36 to 1.42 Å and 1 Si at 1.98 Å. One Sn lies between the sites, with 2 O at 1.97 to 2.31 Å. A 4-fold site of Si is empty, 1.41 Å from the O, 1.29 Å from the C and 1.83 Å from the Sn. A 2-fold site of O is empty, 1.10 Å from the O, 2.25 Å from the C and 1.66 Å from the Sn. The two empty sites are 1.61 Å apart.", "relaxation_energy_eV": {"HSE06": 1.69, "DD-r²SCAN": 1.78, "HISS": 1.72, "r²SCAN": 1.75}, "phonon_energy_meV": {"HSE06": 17, "DD-r²SCAN": 18, "HISS": 17, "r²SCAN": 16}, "Huang_Rhys_factor": {"HSE06": 85.0, "DD-r²SCAN": 82.0, "HISS": 83.0, "r²SCAN": 90.0}}, {"charge": 0, "net_spin_μB": 0, "structure_in_HSE06": "One O lies between the sites, with 1 C at 1.52 Å, 1 Si at 1.67 Å and 1 Sn at 2.18 Å. One C lies 0.93 Å from a 2-fold site of O, with 2 O at 1.52 to 1.55 Å and 1 Si at 1.96 Å. One Sn lies between the sites, with 3 O at 1.98 to 2.37 Å. A 2-fold site of O is empty, 1.10 Å from the O, 2.27 Å from the C and 1.55 Å from the Sn. The two empty sites are 1.61 Å apart.", "relaxation_energy_eV": {"HSE06": 1.42, "DD-r²SCAN": 1.61, "HISS": 1.53, "r²SCAN": 1.38}, "phonon_energy_meV": {"HSE06": 18, "DD-r²SCAN": 21, "HISS": 20, "r²SCAN": 17}, "Huang_Rhys_factor": {"HSE06": 62.0, "DD-r²SCAN": 64.0, "HISS": 63.0, "r²SCAN": 63.0}}], "electron_capture": {"reaction": "C_O–Sn_Si(+1) + e⁻ → C_O–Sn_Si(0)", "centre": "attractive", "energy_released_eV": {"HSE06": 2.9, "DD-r²SCAN": 3.87, "HISS": 3.29, "r²SCAN": 2.57}, "Marcus's_barrier_eV": {"HSE06": 0.29, "DD-r²SCAN": 0.7, "HISS": 0.43, "r²SCAN": 0.16}, "emitted_light_eV": {"HSE06": 1.48, "DD-r²SCAN": 2.25, "HISS": 1.76, "r²SCAN": 1.19}, "its_width_at_0_K_eV": {"HSE06": 0.53, "DD-r²SCAN": 0.56, "HISS": 0.55, "r²SCAN": 0.52}, "absorbed_light_that_frees_the_carrier_eV": {"HSE06": 4.59, "DD-r²SCAN": 5.65, "HISS": 5.01, "r²SCAN": 4.32}, "doubts_on_the_cross_section": "With the coupling at C_O–Sn_Si(+1) instead, HSE06 gives 8.6e-20 cm². An attractive centre often captures much faster through its hydrogen-like states.", "direct_multiphonon_cross_section_at_300_K_cm²": {"HSE06": 2.1e-17, "DD-r²SCAN": 1.5e-21, "HISS": 1.1e-18, "r²SCAN": 5.4e-16}, "its_range_among_the_hybrids_in_decades": 4.1, "in_HSE06": {"coupling_eV_per_u½Å": 0.025, "coupling_taken_at": "C_O–Sn_Si(0)", "Sommerfeld_factor_at_300_K": 25.0, "coefficient_at_300_K_cm³_per_s": 3.6e-10, "cross_section_cm²": {"150 K": 1.6e-17, "450 K": 3.8e-17}, "its_activation_energy_near_300_K_eV": 0.03}}, "hole_capture": {"reaction": "C_O–Sn_Si(0) + h⁺ → C_O–Sn_Si(+1)", "centre": "neutral", "energy_released_eV": {"HSE06": 4.92, "DD-r²SCAN": 6.71, "HISS": 5.68, "r²SCAN": 4.04}, "barrier_rests_on_an_extended_curve_in": "HSE06, DD-r²SCAN and HISS", "barrier_on_the_curves_eV": {"HSE06": "over 2.5", "DD-r²SCAN": "over 2.5", "HISS": "over 2.5"}, "Marcus's_barrier_eV": {"HSE06": 1.82, "DD-r²SCAN": "over 2.5", "HISS": "over 2.5", "r²SCAN": 0.98}, "emitted_light_eV": {"HSE06": 3.23, "DD-r²SCAN": 4.93, "HISS": 3.96, "r²SCAN": 2.29}, "its_width_at_0_K_eV": {"HSE06": 0.58, "DD-r²SCAN": 0.6, "HISS": 0.59, "r²SCAN": 0.57}, "absorbed_light_that_frees_the_carrier_eV": {"HSE06": 6.34, "DD-r²SCAN": 8.33, "HISS": 7.22, "r²SCAN": 5.42}, "direct_multiphonon_cross_section_at_300_K_cm²": {"HSE06": "under 1e-24", "DD-r²SCAN": "under 1e-24", "HISS": "under 1e-24", "r²SCAN": 1.1e-23}, "in_HSE06": {"coupling_eV_per_u½Å": 0.0049, "coupling_taken_at": "C_O–Sn_Si(+1)", "Sommerfeld_factor_at_300_K": 1.0}}, "agreement_between_methods": {"the_level_lies": {"in the gap's upper half": "HSE06, DD-r²SCAN, HISS and r²SCAN"}, "the_lower_barrier_on_the_curves_is": {"the electron's": "HSE06, DD-r²SCAN, HISS and r²SCAN"}, "the_electron's_capture_is": {"inverted": "HSE06, DD-r²SCAN, HISS and r²SCAN"}, "the_hole's_capture_is": {"inverted": "HSE06, DD-r²SCAN, HISS and r²SCAN"}, "range_of_λ_among_the_hybrids_as_percent_of_its_mean": 8}, "atoms_in_HSE06": {"orbital_that_takes_the_carrier": "By Löwdin's projections at x = 0.4 and one k-point, which can make like atoms differ, it has 70% on C1 (mostly p), 7% on O2 (mostly p), 6% on Sn1 (mostly p) and 5% on Si2 (mostly p), and 0% on the half of the atoms that is furthest from the defect.", "bonds_and_near_distances_that_change_most_Å_from_+1_to_0": ["O2–Sn1 3.113 → 2.367", "O2–C1 1.361 → 1.545", "O1–Sn1 2.306 → 2.182", "O1–C1 1.417 → 1.518", "O1–Si1 1.703 → 1.670", "O5–Si2 1.620 → 1.649"], "columns": "atom | place at x = 0, in Å from the defect's middle | move to x = 1, in Å | moments at x = 0 and 1, in μB | Bader charges likewise", "nearest_atoms": ["C1 | 1.42 -0.29 0.27 | 0.06 0.16 0.18 | 0.60 0.00 | 0.50 -0.19", "Sn1 | -1.44 -0.34 -0.71 | 0.43 0.12 -0.24 | 0.03 0.00 | 1.52 1.49", "O1 | 0.22 0.28 0.76 | -0.14 -0.04 0.12 | 0.08 0.00 | -1.43 -1.41", "O2 | 1.63 0.07 -1.03 | -0.30 0.05 -0.04 | 0.13 0.00 | -1.43 -1.40", "Si1 | -0.35 1.72 1.46 | -0.04 -0.02 0.08 | 0.01 0.00 | 3.34 3.33", "Si2 | 1.85 -2.05 1.06 | -0.06 0.08 -0.01 | 0.06 0.00 | 3.24 3.15", "O4 | -0.89 2.75 0.34 | -0.04 0.00 0.08 | 0.00 0.00 | -1.68 -1.68", "O5 | 2.06 -3.26 0.00 | -0.05 0.00 0.04 | 0.01 0.00 | -1.67 -1.68"]}, "curves_in_HSE06": {"columns": "x | Q in u½Å | the cell's energy in eV above its own minimum, of C_O–Sn_Si(+1) | of C_O–Sn_Si(0). Brackets mark a point that the curve leaves out, as one charge's electrons are changing their state there or before it, and a dash one that wasn't obtained.", "points": ["-1.31 | -8.62 | 2.641 | (5.026)", "-0.97 | -6.42 | 1.412 | 3.618", "-0.64 | -4.22 | 0.603 | 2.555", "-0.31 | -2.08 | 0.145 | 1.737", "0.00 | 0.00 | 0.000 | 1.091", "0.20 | 1.32 | 0.057 | 0.745", "0.40 | 2.64 | 0.223 | 0.451", "0.60 | 3.96 | 0.495 | 0.219", "0.80 | 5.28 | 0.870 | 0.061", "1.00 | 6.60 | 1.360 | 0.000", "1.31 | 8.68 | 2.444 | 0.213", "1.68 | 11.13 | (4.577) | 1.479", "1.84 | 12.15 | (5.929) | 2.693"]}, "host_crystal": {"primitive_cell_Å": ["4.9192 0.0000 0.0000", "-2.4596 4.2602 0.0000", "0.0000 0.0000 5.4160"], "supercell_matrix": [[-2, 1, 0], [-2, -3, 0], [2, 1, 2]], "nearest_image_Å": 13, "means_over_directions_in_r²SCAN": {"optical_permittivity": 2.4, "static_permittivity": 4.5, "mean_longitudinal_optical_phonon_meV": 124}, "masses_of_one_band_and_valley_in_HSE06": {"electron": {"density_of_states": 0.49, "harmonic_mean": 0.49}, "hole": {"density_of_states": 4.2, "harmonic_mean": 3.0}}}, "notes_on_the_results": {"notes_with_values_in_HSE06_unless_they_name_another_method": ["In C_O–Sn_Si(+1), Sn has left its site.", "C_O–Sn_Si(+1) is never the lowest charge (a negative U), by at least 0.10 eV: +2 and 0 are equal at 3.04 eV from the valence band's edge.", "This C_O–Sn_Si(0) lies 1.98 eV above the lowest that was found at that charge, and so is metastable. The level between the two charges' lowest states is at 2.94 eV from the valence band's edge.", "In C_O–Sn_Si(0), Sn has left its site.", "A level that involves a strongly relaxed state can depend on the cell. "]}, "run_times": ["HSE06 relaxation and search for lower electronic states in our DFT code, 4 runs (144 atoms): 18 to 27 s each on one H100.", "HSE06 in our DFT code: both charges' relaxations, the points of both curves, and the searches for lower electronic states (144 atoms): 131 s on one H100.", "HSE06 relaxation of the perfect supercell, and band edges in the primitive cell, in our DFT code (144 atoms): 15 s on one H200.", "HSE06 electron–phonon couplings with the band edges in our DFT code (144 atoms): 99 s on one H100.", "DD-r²SCAN in our DFT code: both charges' relaxations, the points of both curves, and the searches for lower electronic states (144 atoms): 189 s on one H100.", "DD-r²SCAN relaxation of the perfect supercell, and band edges in the primitive cell, in our DFT code (144 atoms): 14 s on one H200.", "HISS in our DFT code: both charges' relaxations, the points of both curves, and the searches for lower electronic states (144 atoms): 197 s on one H100.", "HISS relaxation of the perfect supercell, and band edges in the primitive cell, in our DFT code (144 atoms): 24 s on one H200.", "r²SCAN in our DFT code: both charges' relaxations, the points of both curves, and the searches for lower electronic states (144 atoms): 521 s on 32 vCPUs (Intel Xeon 6975P-C).", "r²SCAN relaxation of the perfect supercell, and band edges in the primitive cell, in our DFT code (144 atoms): 10 s on 32 vCPUs (AMD EPYC)."]}